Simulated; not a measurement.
{"formula": "Ca2ZnRuO6", "space_group": "C2/m", "property": "magnetic moments under pressure", "method": {"name": "r²SCAN, from cells of slightly less and more volume with the shape and atoms relaxed, at 0 K", "program": "dft", "known_error": "In our tests of r²SCAN on three strongly magnetic metals, the net moment's fall with pressure was within 12% of the measured one in two of them, but three times too small in YFe₂, and in 29 crystals whose d ln m/d ln V was 1 or more, another meta-GGA found no magnetic order in half, and typically differed by a factor of two in the rest."}, "notes": ["The remaining notes are on the crystal's structure and ground state.", "Without a U, r²SCAN can turn an insulating oxide or halide with moments into a metal.", "r²SCAN can give a metal moments that are too large, or that the real one lacks, and can choose the wrong order."], "caution": "The crystal's structure or ground state is in some doubt; see the notes after the results.", "structure": {"cell": {"a": 9.393, "b": 5.443, "c": 5.49, "beta": 125.05}, "sites": [["Ca", "4i", 0.2494, 0, 0.7319], ["Zn", "2a", 0, 0, 0], ["Ru", "2d", 0, 0.5, 0.5], ["O", "4i", 0.263, 0, 0.1643], ["O", "8j", 0.0555, 0.2551, 0.3159]], "relaxed_in": "r²SCAN", "starting_structure": "a calculated one from the Alexandria database"}, "values": {"log_moment_slope_with_log_volume": 0.05, "hydrostatic_bulk_modulus_GPa": 150}, "ground_state": {"method": "r²SCAN", "program": "dft", "energy_above_hull_meV_per_atom": 45, "magnetic_order": "ferromagnetic"}, "notes_on_the_results": {"notes": ["With 2% less and more volume (steps of 0.02 in ln V), and the shape and atoms relaxed, in the same magnetic order, the pressure changes by +3.14 and −2.85 GPa, which is a bulk modulus of 150 GPa. Each 1% of volume changes a by 0.34%, b by 0.38% and c by 0.20%, and the angles too.", "The integral of the spin density's size, which is 0.21 μB per atom, changes by −0.10% when squeezed and by +0.11% when stretched, so d ln m/d ln V is 0.05. The net moment doesn't change.", "The remaining notes are on the crystal's structure and ground state.", "The ground state leaves out spin–orbit coupling, which is strong on Ru, and can change or remove the moments, and with them the order and any gap."]}, "run_times": {"this_property": ["r²SCAN relaxation in a fixed cell, 7 runs (10 atoms, 9×9×9 k-mesh, spin-polarised): from 29 s (2 steps) to 46 s (5 steps) on 16 vCPUs, summing to 4.2 min."]}}